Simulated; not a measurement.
{"guest": "F", "face": "Mo(110)", "about": "F in place of Mo, from the face inwards. That bears on whether it gathers at the face of a growing film of Mo, or is buried in it. The face was cut from the crystal with a = 3.15 Å.", "method": "Plane-wave PAW DFT in VASP 6.6.1, with its usual datasets at 450 eV. rev-vdW-DF2 made the structures, from the proposals of the learned potential PET-MAD. RPBE, BEEF-vdW and r²SCAN+rVV10 are single points on those, with all lengths scaled to each one's own lattice. The face is an ideal one, in a small cell with no other defect, and energies are electronic unless they say otherwise. The slab is Mo48, 11.1 Å thick with its lowest 16 atoms held, in a cell of 0.56 nm² by 24.6 Å. Its k-mesh is 3×3 for structures and 5×5 for energies, which are extrapolated from a Gaussian smearing of 0.2 eV, and have a dipole correction. The slab's runs have no spin, and each state was tested for a magnet from one start in rev-vdW-DF2. Against rev-vdW-DF2's, lengths are +0.9% in RPBE, +0.6% in BEEF-vdW, +0.0% in r²SCAN+rVV10. The guest is counted from HF less ½ H2, in the gas, and the atom that it replaces from solid Mo.", "search": "One Mo atom was replaced in each of 3 of its planes. At each site, PET-MAD relaxed 32 starts up to 1.5 Å off the site, and DFT the lowest one or two that stayed within 2.4 Å of it and left the other atoms on theirs. Any structure in which whole planes of the film had slid was set aside, even if lower, since these values are for the unfaulted film. The guest may be lower between the atoms, on top of the face, or where a neighbour has filled the site, none of which is sought here, and nor is any barrier.", "known_errors": ["Our check against measurements, mostly quoted ones, had only lone atoms in pure metals, with no halogen and only two on a lattice site. It added the interstitials' zero-point energies. For the deepest H's energy against the enthalpy of solution in the bulk, in 14 cases (H), rev-vdW-DF2 was off by a mean 0.11 eV (24% of their mean size), and by 21% in the changes between them, which met our mark. The first figure is 42% in RPBE, 52% in BEEF-vdW and 23% in r²SCAN+rVV10. For the face's state against the deepest, beside the enthalpy of segregation, in 15 cases (C, S, Si and H), rev-vdW-DF2 was off by a mean 0.29 eV (23% of their mean size), and by 56% in the changes between them, which missed our mark. The first figure is 25% in RPBE, 25% in BEEF-vdW and 30% in r²SCAN+rVV10. Those on a lattice site were off by 0.70 eV (50%) and 0.75 eV (79%), against measurements that we had marked beforehand as weak.", "In random samples, the differences between a case's states and tops moved by a mean 0.01 eV (1% of their mean size) and at most 0.10 eV, in 174 cases, with two more k-points each way in rev-vdW-DF2. Lone atoms' formation energies then moved by a mean 0.01 eV (1% of their mean size) and at most 0.14 eV, in 171 cases. The Bader charges' grid wasn't tested.", "Our DFT code, a second code with its own datasets, differed on the energies between states and tops by a mean 0.02 eV (1% of their mean size) and at most 0.14 eV, in 122 cases, and in r²SCAN+rVV10 by a mean 0.02 eV (1% of their mean size) and at most 0.15 eV, in 122 cases. It didn't repeat the formation energies.", "On lattice sites, a larger slab moved those differences in rev-vdW-DF2 by a mean 0.11 eV (13% of their mean size) and at most 0.53 eV, in 18 cases, and the formation energies by a mean 0.09 eV (5% of their mean size) and at most 0.59 eV, in 20 cases.", "Between the atoms, a larger slab moved those differences in rev-vdW-DF2 by a mean 0.08 eV (4% of their mean size) and at most 0.37 eV, in 9 cases, and the formation energies by a mean 0.05 eV (4% of their mean size) and at most 0.20 eV, in 9 cases.", "With three times the starts, on the same potential, 1 of 119 states and 1 of 15 tops were new or over 0.05 eV lower."], "sites": [{"site_under_the_outermost_atoms_Å": 0.0, "the_guest_lies": "beside or over the vacancy, rather than in it", "formation_energy_eV": {"rev-vdW-DF2": -0.19, "RPBE": 0.04, "BEEF-vdW": -0.2, "r²SCAN+rVV10": -0.21, "range": "0.25 eV, 156% of their mean size", "signs": "differ"}, "energy_over_that_at_4.4_Å_eV": {"rev-vdW-DF2": -3.86, "RPBE": -4.0, "BEEF-vdW": -4.03, "r²SCAN+rVV10": -3.98, "range": "0.17 eV, 4% of their mean size", "signs": "agree"}, "in_rev-vdW-DF2": {"move_off_the_site_Å": 2.0, "height_over_the_clean_face's_outermost_atoms_Å": 1.32, "nearest_neighbours_Å": {"Mo": [2.12, 2.12]}, "bader_charge_e": -0.71, "largest_move_of_a_film_atom_Å": 0.1, "it_and_its_neighbours_Å": "F 0.00 0.00 1.32; Mo -0.80 1.49 0.04; Mo 1.68 -0.26 0.04"}}, {"site_under_the_outermost_atoms_Å": 2.1, "the_guest_lies": "beside or over the vacancy, rather than in it", "formation_energy_eV": {"rev-vdW-DF2": 3.62, "RPBE": 4.03, "BEEF-vdW": 3.78, "r²SCAN+rVV10": 3.72, "range": "0.41 eV, 11% of their mean size", "signs": "agree"}, "energy_over_that_at_4.4_Å_eV": {"rev-vdW-DF2": -0.04, "RPBE": -0.01, "BEEF-vdW": -0.05, "r²SCAN+rVV10": -0.04, "range": "0.04 eV, of values near zero", "signs": "too near zero to tell"}, "in_rev-vdW-DF2": {"move_off_the_site_Å": 1.04, "height_over_the_clean_face's_outermost_atoms_Å": -2.85, "nearest_neighbours_Å": {"Mo": [2.2, 2.31, 2.31, 2.35, 2.35]}, "bader_charge_e": -0.78, "largest_move_of_a_film_atom_Å": 0.16, "it_and_its_neighbours_Å": "F 0.00 0.00 -2.85; Mo -0.89 -1.25 -4.43; Mo 0.44 -2.12 -2.05; Mo -2.15 -0.29 -2.05; Mo 1.77 -0.28 -4.38; Mo -0.86 1.57 -4.38"}}, {"site_under_the_outermost_atoms_Å": 4.4, "the_guest_lies": "beside or over the vacancy, rather than in it", "formation_energy_eV": {"rev-vdW-DF2": 3.67, "RPBE": 4.04, "BEEF-vdW": 3.83, "r²SCAN+rVV10": 3.76, "range": "0.37 eV, 10% of their mean size", "signs": "agree"}, "in_rev-vdW-DF2": {"move_off_the_site_Å": 1.07, "height_over_the_clean_face's_outermost_atoms_Å": -4.41, "nearest_neighbours_Å": {"Mo": [2.2, 2.29, 2.32, 2.32, 2.38]}, "bader_charge_e": -0.78, "largest_move_of_a_film_atom_Å": 0.12, "it_and_its_neighbours_Å": "F 0.00 0.00 -4.41; Mo -1.80 1.27 -4.39; Mo -0.39 0.28 -6.64; Mo 0.92 2.12 -4.37; Mo -1.70 -1.58 -4.37; Mo -0.40 0.29 -2.07"}}], "doubts": ["Some of these results are doubtful; see the notes after them."], "notes_on_the_results": {"doubts": ["The state at 0.0 Å isn't the lowest that was found. A structure with the guest over 2.4 Å from the site lies 0.21 eV lower, in rev-vdW-DF2 on the structures' mesh, and such structures weren't sought for themselves.", "The state at 2.1 Å isn't the lowest that was found. A structure with the guest over 2.4 Å from the site lies 2.15 eV lower, in rev-vdW-DF2 on the structures' mesh, and such structures weren't sought for themselves."]}, "run_times": ["rev-vdW-DF2 single points on a crystal at several volumes in VASP (1 atoms): 353 s on 16 vCPUs (AMD EPYC).", "RPBE single points on a crystal at several volumes in VASP (1 atoms): 25 s on 16 vCPUs (AMD EPYC).", "BEEF-vdW single points on a crystal at several volumes in VASP (1 atoms): 420 s on 16 vCPUs (AMD EPYC).", "r²SCAN+rVV10 single points on a crystal at several volumes in VASP (1 atoms): 94 s on 16 vCPUs (AMD EPYC).", "a search with the learned potential PET-MAD, 4 runs (48 atoms): 31 to 217 s each on 16 vCPUs (AMD EPYC, Intel Xeon).", "rev-vdW-DF2 relaxation of a slab in VASP, with the learned potential PET-MAD choosing the steps, 9 runs (48 atoms): 711 to 1,344 s each on 16 vCPUs (AMD EPYC, Intel Xeon).", "rev-vdW-DF2 single point on a slab in VASP, with Bader's charges by critic2, 5 runs (48 atoms): 854 to 1,016 s each on 16 vCPUs (AMD EPYC).", "RPBE, BEEF-vdW and r²SCAN+rVV10 single points on a slab in VASP, 4 runs (48 atoms): 3,577 to 7,413 s each on 16 vCPUs (AMD EPYC).", "rev-vdW-DF2 test for spin in VASP, 4 runs (48 atoms): 1,898 to 9,576 s each on 16 vCPUs (AMD EPYC).", "rev-vdW-DF2 relaxation of a molecule, and its single points in four functionals, in VASP, 2 runs (2 atoms): 132 to 278 s each on 16 vCPUs (AMD EPYC, Intel Xeon)."]}